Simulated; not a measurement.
{"series": "The ions of HfHₙ, in the gas", "what_changes": "the number of H ligands, n", "about": "These values are gathered from the members' own records, and the series may have further members that aren't given here. A pair of members is compared in the methods that have both. The methods disagree on it if two put it in opposite orders, each by more than any stated margin, and it's otherwise too close to tell if one is within that margin. Signs are counted likewise. A percentage is null where the mean size is within the margin. Agreement between methods doesn't show that they're right.", "quantities": [{"quantity": "the vertical ionisation energy, in eV", "methods_and_checks": ["Single points in PySCF, in a triple-zeta basis with diffuse functions (quadruple zeta for CCSD(T)), on ωB97X-D3(BJ) structures, with a shared spin–orbit shift and, unless the value is vertical, zero-point energy. A member may never have been made. The check that follows covers only the members that are marked as within it. On 24 measured vertical ionisation energies of transition metals' compounds (d⁰ and d¹⁰ halides and oxides, metallocenes and two carbonyls), ωB97M-V is off by a mean of 0.22 eV (2.3%), which passes the limit of 5% that was set beforehand, as do its trends."], "members": [{"member": "HfH", "note": "The spin–orbit shift, which is only rough for a transition metal's ions, is 0.14 eV for this value. In ωB97M-V, HfH⁺ at the neutral's structure is a mixture of spins (⟨S²⟩ is 0.53, against 0.00 for a pure singlet), and no energy is corrected for that.", "ωB97M-V": 6.85, "PBE0-D3(BJ)": 6.8, "r²SCAN-D4": 6.84, "B2GP-PLYP-D3(BJ)": 6.81, "CCSD(T)": 6.91}, {"member": "HfH2", "note": "In ωB97M-V, HfH2 is a mixture of spins (⟨S²⟩ is 0.32, against 0.00 for a pure singlet), and no energy is corrected for that.", "ωB97M-V": 7.31, "PBE0-D3(BJ)": 7.28, "r²SCAN-D4": 7.36, "B2GP-PLYP-D3(BJ)": 7.21, "CCSD(T)": 7.3}, {"member": "HfH3", "ωB97M-V": 7.7, "PBE0-D3(BJ)": 7.78, "r²SCAN-D4": 7.91, "B2GP-PLYP-D3(BJ)": 7.74, "CCSD(T)": 7.69}, {"member": "HfH4", "ωB97M-V": 11.0, "PBE0-D3(BJ)": 10.69, "r²SCAN-D4": 10.56, "B2GP-PLYP-D3(BJ)": 11.01, "CCSD(T)": 11.13}], "agreement": {"margin": 0.05, "all methods": {"on_each_member's_sign": {"agree": 4, "disagree": 0}, "on_each_pair's_order": {"agree": 6, "disagree": 0}}, "PBE0-D3(BJ) against ωB97M-V": {"on_each_member's_sign": {"agree": 4, "disagree": 0}, "on_each_pair's_order": {"agree": 6, "disagree": 0}, "mean_difference": -0.0775, "mean_absolute_difference_as_percent_of_the_mean_size": 1.4, "mean_absolute_difference_in_changes_between_members_as_percent_of_their_mean_size": 9.3}, "r²SCAN-D4 against ωB97M-V": {"on_each_member's_sign": {"agree": 4, "disagree": 0}, "on_each_pair's_order": {"agree": 6, "disagree": 0}, "mean_difference": -0.0475, "mean_absolute_difference_as_percent_of_the_mean_size": 2.2, "mean_absolute_difference_in_changes_between_members_as_percent_of_their_mean_size": 15.7}, "B2GP-PLYP-D3(BJ) against ωB97M-V": {"on_each_member's_sign": {"agree": 4, "disagree": 0}, "on_each_pair's_order": {"agree": 6, "disagree": 0}, "mean_difference": -0.0225, "mean_absolute_difference_as_percent_of_the_mean_size": 0.6, "mean_absolute_difference_in_changes_between_members_as_percent_of_their_mean_size": 3.7}, "CCSD(T) against ωB97M-V": {"on_each_member's_sign": {"agree": 4, "disagree": 0}, "on_each_pair's_order": {"agree": 6, "disagree": 0}, "mean_difference": 0.0425, "mean_absolute_difference_as_percent_of_the_mean_size": 0.6, "mean_absolute_difference_in_changes_between_members_as_percent_of_their_mean_size": 3.8}}}, {"quantity": "the adiabatic ionisation energy, in eV", "methods_and_checks": ["Single points in PySCF, in a triple-zeta basis with diffuse functions (quadruple zeta for CCSD(T)), on ωB97X-D3(BJ) structures, with a shared spin–orbit shift and, unless the value is vertical, zero-point energy. A member may never have been made. Each ion has the lowest form that any start reached. Other isomers weren't searched for, and may lie lower. The check that follows covers only the members that are marked as within it. On 23 measured adiabatic ionisation energies of transition metals' compounds (small oxides, carbonyls, Cp compounds and three monofluorides), ωB97M-V is off by a mean of 0.22 eV (2.9%), which passes the limit of 5% that was set beforehand, as do its trends."], "members": [{"member": "HfH", "note": "The spin–orbit shift, which is only rough for a transition metal's ions, is 0.11 eV for this value. In ωB97M-V, HfH⁺ is a mixture of spins (⟨S²⟩ is 0.50, against 0.00 for a pure singlet), and no energy is corrected for that.", "ωB97M-V": 6.77, "PBE0-D3(BJ)": 6.74, "r²SCAN-D4": 6.78, "B2GP-PLYP-D3(BJ)": 6.75, "CCSD(T)": 6.86}, {"member": "HfH2", "note": "In ωB97M-V, HfH2 is a mixture of spins (⟨S²⟩ is 0.32, against 0.00 for a pure singlet), and no energy is corrected for that.", "ωB97M-V": 7.07, "PBE0-D3(BJ)": 7.02, "r²SCAN-D4": 7.07, "B2GP-PLYP-D3(BJ)": 6.96, "CCSD(T)": 7.08}, {"member": "HfH3", "ωB97M-V": 7.31, "PBE0-D3(BJ)": 7.35, "r²SCAN-D4": 7.45, "B2GP-PLYP-D3(BJ)": 7.31, "CCSD(T)": 7.31}, {"member": "HfH4", "note": "HfH4⁺ has 1 new H–H contact at a bonding distance (0.77 Å). So this value isn't comparable with an intact ion's.", "ωB97M-V": 8.96, "PBE0-D3(BJ)": 8.85, "r²SCAN-D4": 8.86, "B2GP-PLYP-D3(BJ)": 8.86, "CCSD(T)": 8.93}], "agreement": {"margin": 0.05, "all methods": {"on_each_member's_sign": {"agree": 4, "disagree": 0}, "on_each_pair's_order": {"agree": 6, "disagree": 0}}, "PBE0-D3(BJ) against ωB97M-V": {"on_each_member's_sign": {"agree": 4, "disagree": 0}, "on_each_pair's_order": {"agree": 6, "disagree": 0}, "mean_difference": -0.0375, "mean_absolute_difference_as_percent_of_the_mean_size": 0.8, "mean_absolute_difference_in_changes_between_members_as_percent_of_their_mean_size": 6.9}, "r²SCAN-D4 against ωB97M-V": {"on_each_member's_sign": {"agree": 4, "disagree": 0}, "on_each_pair's_order": {"agree": 6, "disagree": 0}, "mean_difference": 0.0125, "mean_absolute_difference_as_percent_of_the_mean_size": 0.8, "mean_absolute_difference_in_changes_between_members_as_percent_of_their_mean_size": 10.7}, "B2GP-PLYP-D3(BJ) against ωB97M-V": {"on_each_member's_sign": {"agree": 4, "disagree": 0}, "on_each_pair's_order": {"agree": 6, "disagree": 0}, "mean_difference": -0.0575, "mean_absolute_difference_as_percent_of_the_mean_size": 0.8, "mean_absolute_difference_in_changes_between_members_as_percent_of_their_mean_size": 6.0}, "CCSD(T) against ωB97M-V": {"on_each_member's_sign": {"agree": 4, "disagree": 0}, "on_each_pair's_order": {"agree": 6, "disagree": 0}, "mean_difference": 0.0175, "mean_absolute_difference_as_percent_of_the_mean_size": 0.4, "mean_absolute_difference_in_changes_between_members_as_percent_of_their_mean_size": 5.4}}}, {"quantity": "the adiabatic electron affinity, in eV", "methods_and_checks": ["Single points in PySCF, in a triple-zeta basis with diffuse functions (quadruple zeta for CCSD(T)), on ωB97X-D3(BJ) structures, with a shared spin–orbit shift and, unless the value is vertical, zero-point energy. A member may never have been made. Each ion has the lowest form that any start reached. Other isomers weren't searched for, and may lie lower. The check that follows covers only the members that are marked as within it. On 36 measured adiabatic electron affinities of transition metals' compounds (mostly oxides and carbonyls, with only two halides), ωB97M-V is off by a mean of 0.20 eV (9.8%), which passes the limit of 12% that was set beforehand, as do its trends."], "members": [{"member": "HfH", "note": "It's within the check.", "ωB97M-V": 0.22, "PBE0-D3(BJ)": 0.45, "r²SCAN-D4": 0.51, "B2GP-PLYP-D3(BJ)": 0.23, "CCSD(T)": 0.31}, {"member": "HfH2", "note": "It's within the check. In ωB97M-V, HfH2 is a mixture of spins (⟨S²⟩ is 0.32, against 0.00 for a pure singlet), and no energy is corrected for that. In the reference determinant of B2GP-PLYP-D3(BJ), HfH2⁻ is a mixture of spins (⟨S²⟩ is 1.10, against 0.75 for a pure doublet), which makes B2GP-PLYP-D3(BJ) less sure.", "ωB97M-V": 0.54, "PBE0-D3(BJ)": 0.59, "r²SCAN-D4": 0.63, "B2GP-PLYP-D3(BJ)": 0.51, "CCSD(T)": 0.67}, {"member": "HfH3", "note": "It's within the check. The triplet of HfH3⁻ lies too close to its singlet to be sure of its spin. In the reference determinant of CCSD(T), HfH3⁻ is a mixture of spins (⟨S²⟩ is 0.38, against 0.00 for a pure singlet), which makes CCSD(T) less sure.", "ωB97M-V": 0.44, "PBE0-D3(BJ)": 0.51, "r²SCAN-D4": 0.61, "B2GP-PLYP-D3(BJ)": 0.49, "CCSD(T)": 0.63}, {"member": "HfH4", "note": "It's within the check.", "ωB97M-V": 0.5, "PBE0-D3(BJ)": 0.51, "r²SCAN-D4": 0.58, "B2GP-PLYP-D3(BJ)": 0.39, "CCSD(T)": 0.47}], "agreement": {"margin": 0.05, "all methods": {"on_each_member's_sign": {"agree": 4, "disagree": 0}, "on_each_pair's_order": {"agree": 3, "disagree": 1, "too_close_to_tell": 2}}, "PBE0-D3(BJ) against ωB97M-V": {"on_each_member's_sign": {"agree": 4, "disagree": 0}, "on_each_pair's_order": {"agree": 4, "disagree": 0, "too_close_to_tell": 2}, "mean_difference": 0.09, "mean_absolute_difference_as_percent_of_the_mean_size": 21.2, "mean_absolute_difference_in_changes_between_members_as_percent_of_their_mean_size": 66.7}, "r²SCAN-D4 against ωB97M-V": {"on_each_member's_sign": {"agree": 4, "disagree": 0}, "on_each_pair's_order": {"agree": 3, "disagree": 0, "too_close_to_tell": 3}, "mean_difference": 0.157, "mean_absolute_difference_as_percent_of_the_mean_size": 37.1, "mean_absolute_difference_in_changes_between_members_as_percent_of_their_mean_size": 69.6}, "B2GP-PLYP-D3(BJ) against ωB97M-V": {"on_each_member's_sign": {"agree": 4, "disagree": 0}, "on_each_pair's_order": {"agree": 3, "disagree": 1, "too_close_to_tell": 2}, "mean_difference": -0.02, "mean_absolute_difference_as_percent_of_the_mean_size": 11.8, "mean_absolute_difference_in_changes_between_members_as_percent_of_their_mean_size": 51.0}, "CCSD(T) against ωB97M-V": {"on_each_member's_sign": {"agree": 4, "disagree": 0}, "on_each_pair's_order": {"agree": 3, "disagree": 1, "too_close_to_tell": 2}, "mean_difference": 0.095, "mean_absolute_difference_as_percent_of_the_mean_size": 25.9, "mean_absolute_difference_in_changes_between_members_as_percent_of_their_mean_size": 68.6}}}, {"quantity": "the peak of the total cross section for ionisation by electrons, in Å²", "methods_and_checks": ["The binary-encounter-Bethe (BEB) model, on PySCF's Hartree–Fock orbitals with its threshold moved to DFT's ionisation energy, or on G₀W₀'s levels from ωB97X-D3(BJ). Both have core potentials beyond Ne. On 1 measured peak cross section of a transition metal's compound, BEB on Hartree–Fock's levels is off by 0.30 Å² (2.0%), but that is too few to judge."], "members": [{"member": "HfH", "BEB on Hartree–Fock's levels": 7.54, "BEB on G₀W₀'s levels": 7.89}, {"member": "HfH2", "note": "In ωB97M-V, HfH2 is a mixture of spins (⟨S²⟩ is 0.32, against 0.00 for a pure singlet), and no energy is corrected for that.", "BEB on Hartree–Fock's levels": 7.0, "BEB on G₀W₀'s levels": 7.5}, {"member": "HfH3", "BEB on Hartree–Fock's levels": 6.69, "BEB on G₀W₀'s levels": 7.15}, {"member": "HfH4", "BEB on Hartree–Fock's levels": 6.94, "BEB on G₀W₀'s levels": 6.92}], "agreement": {"BEB on G₀W₀'s levels against BEB on Hartree–Fock's levels": {"on_each_member's_sign": {"agree": 4, "disagree": 0}, "on_each_pair's_order": {"agree": 5, "disagree": 1}, "mean_difference": 0.322, "mean_absolute_difference_as_percent_of_the_mean_size": 4.7, "mean_absolute_difference_in_changes_between_members_as_percent_of_their_mean_size": 64.0}}}, {"quantity": "the mean static electronic polarisability, in Å³", "methods_and_checks": ["ωB97M-V without its VV10 term, in PySCF, with all electrons in x2c-TZVPPall and diffuse functions. The polarisability is the electronic part alone, from the dipole in small static fields. The check that follows covers only the members that are marked as within it. On 16 measured polarisabilities (of hydrides, halides, three metallocenes and OsO4), ωB97M-V is off by a mean of 0.31 Å³ (3.6%), which passes the limit of 6% that was set beforehand, as do its trends."], "members": [{"member": "HfH", "ωB97M-V": 13.2}, {"member": "HfH2", "note": "In ωB97M-V, HfH2 is a mixture of spins (⟨S²⟩ is 0.32, against 0.00 for a pure singlet), and no energy is corrected for that.", "ωB97M-V": 10.9}, {"member": "HfH3", "ωB97M-V": 8.48}, {"member": "HfH4", "ωB97M-V": 7.09}]}]}